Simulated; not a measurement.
{"formula": "RbCoInCl6", "space_group": "C2", "property": "magnetic ground state among collinear orders", "method": {"name": "r²SCAN+U+rVV10 (U = 2.3 eV on Co)", "program": "dft", "known_error": "On oxides and halides with a U in our tests, it told rightly whether a magnet has a net moment or is an antiferromagnet in 158 of 184, missed measured ordered moments by 0.3 μB on average, and gave an order to 10 of 11 that really have none. Its competing phases and elements may have used any of our builds. Put on one zero, their energies agreed within 0.13 meV per atom in nine of ten, but about one magnetic run in fifty ended in another state."}, "notes": ["The moments are spins alone, and a site's is that within a sphere whose radius is about 0.4 of its atom's shortest bond.", "A label such as Cl3 counts that element's sites, in the structure's order.", "The crystal's structure is within 0.1 Å of space group P312.", "In our tests on five chlorides and bromides, the gap in r²SCAN with a U was up to 1.5 eV too narrow.", "With a U, an order of the d orbitals can distort a crystal far more than it really does."], "caution": "Some of these results are doubtful; see the notes after them.", "structure": {"cell": {"a": 6.413, "b": 11.168, "c": 7.248, "beta": 90.09}, "sites": [["Rb", "2a", 0, 0, 0], ["Co", "2b", 0, 0.6668, 0.5], ["In", "2b", 0, 0.3338, 0.5], ["Cl", "4c", 0.1263, 0.5043, 0.6993], ["Cl", "4c", 0.1763, 0.8143, 0.6959], ["Cl", "4c", 0.1892, 0.1819, 0.6966]], "relaxed_in": "r²SCAN+U+rVV10 (U = 2.3 eV on Co)", "starting_structure": "a calculated one from the Alexandria database"}, "values": {"magnetic_order": "ferromagnetic", "kind_of_order_is_decided_in_this_method": false, "net_moment_μB_per_formula_unit": 3.0, "magnetisation_T": 0.13, "site_moments_μB": {"Co": 2.68, "Cl3": 0.03, "Cl1": 0.03, "Cl2": 0.03}, "list_of_orders": [{"order": "spins opposed in all of the Co–Co pairs at 6.41 Å, half at 6.44 Å and none at 7.25 Å", "energy_meV_per_magnetic_atom": -0.3}, {"order": "spins opposed in all of the Co–Co pairs at 6.41 Å, half at 6.44 Å and all at 7.25 Å", "energy_meV_per_magnetic_atom": -0.3}, {"order": "spins opposed in none of the Co–Co pairs at 6.41 Å, all at 6.44 Å and none at 7.25 Å", "energy_meV_per_magnetic_atom": -0.1}, {"order": "spins opposed in none of the Co–Co pairs at 6.41 Å, all at 6.44 Å and all at 7.25 Å", "energy_meV_per_magnetic_atom": -0.1}, {"order": "parallel spins", "energy_meV_per_magnetic_atom": 0}]}, "ground_state": {"method": "r²SCAN+U+rVV10", "program": "dft", "energy_above_hull_meV_per_atom": 21}, "notes_on_the_results": {"notes": ["By their coarse meshes of k-points, the list's energies can be several meV off.", "The lowest orders that were compared lie within 1 meV per magnetic atom of each other, so in this method the crystal would order only below about 10 K, if at all, unless other pairs of spins couple more strongly.", "The crystal's relaxation began in space group P312 with 9 atoms in the primitive cell, and didn't keep that symmetry.", "The magnetic order is undecided, since the lowest states are too close to rank with confidence. One of them has opposed spins and no net moment, and the values are for another.", "No state is clearly lower than this one, of those found from seven collinear starts. The list's distances and energies, per Co, are from rougher runs with fewer k-points, on the structure relaxed from parallel spins. With the full k-points, and relaxed only where that promised a gain, the best other state lies 0.3 meV per Co lower. That is so slight that parallel spins are shown by convention. The gap depends on the order: in r²SCAN+U+rVV10 and on the same k-points, another state, with opposed spins and no net moment, has a gap that is 0.07 eV wider. The list leaves out further states, from 0.0 up.", "The electrons with a U may settle in several states, and this is the lowest that a search found in this cell. The orbitals with a U have less symmetry than the starting structure, and the atoms were free to follow. A run that starts from free atoms' orbitals, with high parallel spins, ends instead in a metal. That lies 104 meV per atom above the lowest state that a search of the orbitals finds, with both on a starting guess that a learned potential had relaxed and DFT hadn't."]}}